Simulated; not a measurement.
{"formula": "Zr2O(AsO4)2", "space_group": "C2/m", "property": "refractive index and optical absorption", "method": {"name": "r²SCAN by independent particles, moved to HSE06's gap, without excitons, local fields, phonons or spin–orbit coupling", "program": "dft", "known_error": "In our tests on 54 crystals with direct gaps over 1.2 eV, it missed the refractive index measured below the gap by 3% on average, while Abbe numbers were about a quarter too high, and absorption near the edge was often only half the measured."}, "notes": ["The onsets share the error of HSE06's gap. In our tests on 19 crystals other than halides to which it gave over 6 eV, HSE06 missed the measured gap, mostly an edge of absorption, by 0.65 eV on average, and was usually too narrow.", "Coordinates of k are in the reciprocal axes of the conventional cell.", "The remaining notes are on the crystal's structure and ground state.", "The gap in r²SCAN is typically 20 to 30% too narrow, by our tests."], "caution": "The crystal's structure or ground state is in some doubt; see the notes after the results.", "values": {"refractive_index_at_long_wavelengths": 1.8, "electronic_permittivity": 3.25, "refractive_index_at_589_nm": 1.83, "refractive_index_at_589_nm_by_polarisation": {"at 12° from c": 1.81, "along b": 1.84, "at 30° from a": 1.84}, "birefringence_at_long_wavelengths": 0.028, "birefringence_at_589_nm": 0.029, "abbe_number": 45, "onset_of_direct_absorption_at_1_per_μm_eV": 6.58, "onset_above_band_gap_eV": 0.22, "onset_of_direct_absorption_at_10_per_μm_eV": 6.72, "direct_absorption_at_589_nm_per_μm": 0, "efficiency_of_an_ideal_solar_cell_0.5_μm_thick_by_direct_absorption_percent": 0.0}, "structure": {"cell": {"a": 14.041, "b": 6.864, "c": 10.437, "beta": 132.33}, "sites": [["Zr", "4i", 0.0447, 0, 0.3599], ["Zr", "4i", 0.1502, 0, 0.0946], ["As", "4i", 0.25, 0, 0.8375], ["As", "4i", 0.373, 0, 0.5437], ["O", "4i", 0.042, 0, 0.1564], ["O", "4i", 0.1115, 0, 0.6247], ["O", "4i", 0.168, 0, 0.9055], ["O", "4i", 0.2446, 0, 0.5265], ["O", "4i", 0.3221, 0, 0.3444], ["O", "8j", 0.0377, 0.3003, 0.3509], ["O", "8j", 0.1608, 0.3019, 0.0969]], "relaxed_in": "r²SCAN", "starting_structure": "a guess, made by putting other elements into another crystal's structure, and relaxing or resizing it with learned potentials"}, "ground_state": {"method": "r²SCAN", "program": "dft", "energy_above_hull_meV_per_atom": 0, "magnetic_order": "none"}, "notes_on_the_results": {"notes": ["Every transition is moved up by 1.26 eV, which makes the least direct gap 6.45 eV, as in HSE06. The band gap in HSE06 is 6.36 eV, and without phonons nothing is absorbed between the two.", "The transition across r²SCAN's least direct gap, at a point near k = (0.78, 0, −0.67), is forbidden or nearly so: its Kane energy 2|p|²/m is under 0.01 eV. The first transition at that point whose mean Kane energy is 1 eV or more lies 0.71 eV higher.", "Some polarisation reaches 1 per μm at 6.55 eV, and at 6.66 eV all of them do, a spread of 0.10 eV. The first polarisation lies at 21° from c and the last along b, 90° apart.", "Up to 13 eV, the mean ε₂, smoothed, has peaks of 5.1 at 7.9 eV and 3.7 at 11.2 eV.", "The remaining notes are on the crystal's structure and ground state.", "Learned potentials relaxed some other structures of this formula and put them higher, and DFT didn't calculate them, so one may still be lower."]}, "run_times": {"this_property": ["HSE06 single point with band energies (26 atoms, 18 k-points, bands at 7 k-points): 39 s on 16 vCPUs (AMD EPYC).", "r²SCAN single point with independent-particle optics, 2 runs (26 atoms, 45 k-points): 37 s (1 k-point for the optics, 70 empty bands) and 11 min (99 empty bands) on 4 vCPUs (AMD EPYC).", "Together these used 55 vCPU-minutes."]}}